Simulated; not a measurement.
{"formula": "RhPt2", "space_group": "Immm", "property": "plasma frequency and Fermi velocity", "method": {"name": "r²SCAN", "program": "The DFT code and BoltzTraP2 26.3.1", "known_error": "In our tests on 28 metals, its plasma frequencies missed the measured ones by 13% in the median and were mostly too high, most of all in the magnets Fe and FeSn, at 1.7 and 2.6 times the measured."}, "notes": ["BoltzTraP2 interpolated the bands from 1734 irreducible k-points. The sums over the Fermi surface are at 300 K, without spin–orbit coupling. The plasma frequency is Drude's, unscreened. All electrons are taken to have one mean free path λ, which isn't calculated. Correlations that make electrons heavier are left out.", "These are the figures of the magnetic order that is given, and can change much with that order.", "The remaining notes are on the crystal's structure and ground state.", "The magnetic orders were compared without spin–orbit coupling, which is strong on Rh, and can change which is lowest.", "r²SCAN can give a metal moments that are too large, or that the real one lacks, and can choose the wrong order."], "structure": {"cell": {"a": 2.757, "b": 3.919, "c": 8.287}, "sites": [["Rh", "2a", 0, 0, 0], ["Pt", "4i", 0, 0, 0.3351]], "relaxed_in": "r²SCAN", "starting_structure": "a calculated one from the Alexandria database"}, "values": {"plasma_frequency_eV": 7.17, "rms_fermi_velocity_1e5_m_per_s": 5.12, "resistivity_times_mean_free_path_1e-16_ohm_m2": 5.73, "lowest_plasma_frequency_eV": 6.95, "highest_plasma_frequency_eV": 7.52, "resistivity_times_mean_free_path_along_best_axis_1e-16_ohm_m2": 5.11, "resistivity_times_mean_free_path_along_worst_axis_1e-16_ohm_m2": 6.17, "spin_polarisation_of_current_percent": 6}, "ground_state": {"method": "r²SCAN", "program": "dft", "energy_above_hull_meV_per_atom": 0, "magnetic_order": "ferromagnetic"}, "notes_on_the_results": {"notes": ["The plasma frequency is 7.52 eV along a, 7.02 along c and 6.95 along b, with a root mean square of 7.17.", "The resistivity times λ is 5.11 × 10⁻¹⁶ Ω m² along a, 6.04 along c and 6.17 along b, with a harmonic mean of 5.73.", "The mean plasma frequency is 5.21 eV for the majority spin and 4.93 eV for the minority spin, which add in squares. In these sums the two spins have 0.57 and 0.55 states per eV and atom, with root-mean-square velocities of 5.21 and 5.02 × 10⁵ m/s. With one relaxation time, the current's spin polarisation is 6%, in favour of the majority spin."]}, "run_times": {"this_property": ["r²SCAN single point with band energies, 6 runs (3 atoms, 4,608 k-points, spin-polarised): from 10 s (bands at 320 k-points) to 18 s (bands at 867 k-points) on 16 vCPUs (AMD EPYC), summing to 91 s.", "BoltzTraP2, band interpolation and Boltzmann transport, 3 runs (3 atoms, 15 bands): from 23 s (249 irreducible k-points) to 39 s (1,734 irreducible k-points) on 4 vCPUs (AMD EPYC), summing to 87 s.", "Together these used 30 vCPU-minutes."]}}